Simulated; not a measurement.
{"formula": "Tl3La2BiSe6", "space_group": "C2/m", "property": "electric field gradients and quadrupole couplings", "method": {"name": "r²SCAN+rVV10", "program": "dft", "known_error": "In our tests on 74 crystals, 83 quadrupole couplings of various elements lay typically 10% from the measured ones, and within 25% four times in five, though small ones can be far off."}, "notes": ["The gradients are for atoms at rest. Vzz is the tensor's principal value of largest size. A coupling is the size of eQVzz/h, for the isotope's tabulated quadrupole moment Q (Stone, IAEA, INDC(NDS)-0833, 2021, and for Bi arXiv:2503.19488). A site's number counts its element's sites in the structure's order. The gradients are calculated with harder PAW data than usual, which can change the gradients at elements other than Bi by about a tenth.", "Spin–orbit coupling is left out, which can move the gradients at and beside Tl and Bi. In our tests it moved some heavy elements' by next to nothing, and Bi's in Bi₂Se₃ by over half.", "The remaining notes are on the crystal's structure and ground state.", "Without spin–orbit coupling, the gap in r²SCAN+rVV10 of a compound of Pb, Bi or Po can be far wider than the real one, as it is in PbTe and Bi₂Te₃.", "With spin–orbit coupling a gap in r²SCAN+rVV10 is usually too narrow, so it needn't be nearer the real one than the gap without."], "structure": {"cell": {"a": 7.516, "b": 13.02, "c": 7.997, "beta": 108.29}, "sites": [["Tl", "2a", 0, 0, 0], ["Tl", "4g", 0, 0.3312, 0], ["La", "4h", 0, 0.1664, 0.5], ["Bi", "2d", 0, 0.5, 0.5], ["Se", "4i", 0.2442, 0, 0.7183], ["Se", "8j", 0.2361, 0.3356, 0.715]], "relaxed_in": "r²SCAN+rVV10", "starting_structure": "a calculated one from the Alexandria database"}, "values": {"sites": {"Tl1": {"Vzz_1e21_V_per_m2": -4.84, "asymmetry": 0.29}, "Tl2": {"Vzz_1e21_V_per_m2": -4.48, "asymmetry": 0.0}, "La": {"Vzz_1e21_V_per_m2": 3.69, "asymmetry": 0.13, "isotope": "139La", "quadrupole_coupling_size_MHz": 18.4, "highest_NQR_line_MHz": 3.93}, "Bi": {"Vzz_1e21_V_per_m2": -7.81, "asymmetry": 0.27, "Vzz_axis": "at 54° to its shortest bond (to Se)", "isotope": "209Bi", "quadrupole_coupling_size_MHz": 79.7, "highest_NQR_line_MHz": 13.2}, "Se1": {"Vzz_1e21_V_per_m2": 14.9, "asymmetry": 0.21}, "Se2": {"Vzz_1e21_V_per_m2": 14.9, "asymmetry": 0.18}}}, "ground_state": {"method": "r²SCAN+rVV10", "program": "dft", "energy_above_hull_meV_per_atom": 5, "magnetic_order": "none"}, "notes_on_the_results": {"notes": ["By Löwdin's projections, Bi's p orbital along the axis of Vzz holds 0.76 electrons, and the two across it 0.74 each on average. These counts move charge from anions to cations, so they compare only between sites with like neighbours, and to about 0.03 electron. In our tests an imbalance of under 0.2 electron followed the gradient poorly."]}, "run_times": {"this_property": ["r²SCAN+rVV10 single point with electric field gradients (12 atoms, 108 k-points, 800 eV cutoff): 65 s on 16 vCPUs (Intel Xeon).", "r²SCAN+rVV10 single point (12 atoms, 108 k-points): 18 s on 16 vCPUs (Intel Xeon).", "Together these used 22 vCPU-minutes."]}}